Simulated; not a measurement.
{"formula": "Ag3HfF9", "space_group": "Cc", "property": "altermagnetism and spin splitting", "method": {"name": "r²SCAN", "program": "dft", "known_error": "Its classing of a given order agreed with a second analysis for all 137 antiferromagnets in our tests, and r²SCAN overstated the largest splitting by 40% in the one metal that we set against photoemission (Yang et al., arXiv:2405.12575)."}, "notes": ["These values belong to the calculated collinear order, which may well not be the real one, and another order would have others.", "The remaining notes are on the crystal's structure and ground state.", "r²SCAN can choose the wrong magnetic order, or give one to a crystal that really has none."], "caution": "The crystal's structure or ground state is in some doubt; see the notes after the results.", "structure": {"cell": {"a": 13.188, "b": 5.406, "c": 10.708, "beta": 109.9}, "sites": [["Ag", "4a", 0, 0.0096, 0], ["Ag", "4a", 0.0125, 0.4946, 0.263], ["Ag", "4a", 0.3043, -0.0379, 0.9029], ["Hf", "4a", 0.2233, 0.5031, 0.113], ["F", "4a", 0.0775, 0.6685, 0.1334], ["F", "4a", 0.1064, 0.3201, -0.058], ["F", "4a", 0.1809, 0.2293, 0.46], ["F", "4a", 0.2639, 0.1873, 0.7164], ["F", "4a", 0.154, 0.2414, 0.1895], ["F", "4a", 0.354, 0.3709, 0.2633], ["F", "4a", 0.4126, 0.1796, 0.5902], ["F", "4a", 0.3137, 0.3758, 0.011], ["F", "4a", 0.4434, 0.1555, 0.8915]], "relaxed_in": "r²SCAN", "starting_structure": "a calculated one from the Alexandria database"}, "values": {"is_altermagnet": true, "largest_spin_moment_within_a_sphere_μB": 0.46, "wave_type": "d", "mean_splitting_in_the_top_1_eV_of_filled_states_eV": 0.014, "mean_splitting_in_the_bottom_1_eV_of_empty_states_eV": 0.01, "largest_splitting_in_those_filled_states_eV": 0.128, "is_clearly_below_other_sorts_of_order": false, "best_other_order_less_best_altermagnet_meV_per_magnetic_atom": 0.3}, "ground_state": {"method": "r²SCAN", "program": "dft", "energy_above_hull_meV_per_atom": 56, "magnetic_order": "antiferromagnetic"}, "notes_on_the_results": {"notes": ["In the calculated order, spins are parallel out to 3.55 Å, and opposed in all of the Ag2–Ag3 pairs at 3.90 Å and in none at 4.38 Å. An element's sites are numbered as they come in the structure. The real crystal's pattern can be another.", "It is an altermagnet, of d-wave type. No translation or inversion takes one spin's atoms to the other's, but a glide reflection does. So the two spins' bands are split, with a sign that changes across two surfaces through Γ. Of the orders that were searched, the best that isn't an altermagnet lies within 1 meV per magnetic atom of it, which is too close to rank. That compares the best order of each sort on the structure and k-points of the search's rougher runs, and so leaves out what each gains by relaxing. An order that alternates from cell to cell is no altermagnet. For each of the 5 distinct ways to double the cell, the one that is most like this order was also run, with no atom moved from this order's own relaxed structure. The lowest of those, which alternates across the (110) planes, lies within 1 meV per magnetic atom of it, which is too close to rank. The energy that is given for the best other order counts the lowest of the doubled cells too.", "The splittings leave out spin–orbit coupling, and are between each band and the same band of the other spin at its k-point. A mean splitting is over a mesh of 251 k-points that is skewed to keep off the planes where symmetry allows no splitting. The largest splitting found in the top 1 eV of the filled states is 0.13 eV, between −0.83 and −0.70 eV from the valence top, at the zone-boundary point k = (0.5, 0.5, 0). Bands are paired in order of energy, which understates a splitting where they cross. Here k is in the reciprocal axes of the conventional cell.", "The remaining notes are on the crystal's structure and ground state.", "The crystal's relaxation moved far from the starting structure.", "Against the structure on which the magnetic orders were first compared, the lowest one's relaxation strains the crystal by up to 1.2% and shifts atoms by up to 0.13 Å.", "Without a U, the gap in r²SCAN of a compound with moments on an open d shell can be several times too narrow."]}, "run_times": {"this_property": ["r²SCAN single point with band energies (26 atoms, 120 k-points, bands at 125 k-points, spin-polarised): 1.9 min on 16 vCPUs (AMD EPYC).", "r²SCAN single point, 6 runs (spin-polarised): from 66 s (26 atoms, 120 k-points) to 2.4 min (52 atoms, 60 k-points) on 16 vCPUs (AMD EPYC), summing to 11 min.", "Together these used 3.4 vCPU-hours."]}}